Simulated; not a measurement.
{"formula": "YHf5N6", "space_group": "C2/m", "property": "plasma frequency and Fermi velocity", "method": {"name": "r²SCAN", "program": "The DFT code and BoltzTraP2 26.3.1", "known_error": "In our tests on 28 metals, its plasma frequencies missed the measured ones by 13% in the median and were mostly too high, most of all in the magnets Fe and FeSn, at 1.7 and 2.6 times the measured."}, "notes": ["The sums over the Fermi surface are at 300 K, without spin–orbit coupling. The plasma frequency is Drude's, unscreened. All electrons are taken to have one mean free path λ, which isn't calculated. Correlations that make electrons heavier are left out."], "caution": "Some of these results are doubtful; see the notes after them.", "values": {"plasma_frequency_eV": 7.19, "rms_fermi_velocity_1e5_m_per_s": 9.2, "resistivity_times_mean_free_path_1e-16_ohm_m2": 9.23, "lowest_plasma_frequency_eV": 6.93, "highest_plasma_frequency_eV": 7.61, "resistivity_times_mean_free_path_along_best_axis_1e-16_ohm_m2": 8.4, "resistivity_times_mean_free_path_along_worst_axis_1e-16_ohm_m2": 9.84}, "structure": {"cell": {"a": 5.608, "b": 9.7, "c": 5.609, "beta": 109.47}, "sites": [["Y", "2a", 0, 0, 0], ["Hf", "2d", 0, 0.5, 0.5], ["Hf", "4g", 0, 0.3336, 0], ["Hf", "4h", 0, 0.1653, 0.5], ["N", "4i", 0.2585, 0, 0.7452], ["N", "8j", 0.242, 0.3285, 0.7408]], "relaxed_in": "r²SCAN", "starting_structure": "a calculated one from the Alexandria database"}, "ground_state": {"method": "r²SCAN", "program": "dft", "energy_above_hull_meV_per_atom": 43, "magnetic_order": "none"}, "notes_on_the_results": {"notes": ["The plasma frequency is 7.61 eV at 2° from [101], 7.02 along b and 6.93 at 2° from [10−1], with a root mean square of 7.19. On their own k-mesh, these sums have 0.28 states per eV and atom at the Fermi level.", "The resistivity times λ is 8.40 × 10⁻¹⁶ Ω m² at 2° from [101], 9.59 along b and 9.84 at 2° from [10−1], with a harmonic mean of 9.23.", "A check of the slopes at some points suggests that the interpolation makes the plasma frequency about 5% too low."]}, "run_times": {"this_property": ["r²SCAN single point with band energies, 14 runs (12 atoms, 288 k-points): from 16 s (bands at 320 k-points) to 56 s (bands at 1,682 k-points) on 16 vCPUs (AMD EPYC), summing to 8.4 min.", "BoltzTraP2, band interpolation and Boltzmann transport, 4 runs (12 atoms, 6 bands): from 13 s (159 irreducible k-points) to 59 s (2,948 irreducible k-points) on 4 vCPUs (AMD EPYC), summing to 98 s.", "BoltzTraP2, band interpolation and Boltzmann transport (12 atoms, 6 bands, 8,412 irreducible k-points): 3.4 min on 32 vCPUs (Intel Xeon).", "Together these used 4.2 vCPU-hours."]}}